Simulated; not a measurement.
{"formula": "BaTa2O3(AsO4)2", "space_group": "R-3m", "property": "Seebeck coefficient against doping and temperature", "of": {"carriers": "electrons"}, "method": {"name": "Boltzmann equation at a constant relaxation time, on HSE06's bands with spin–orbit coupling, as our own script fitted them to its levels and r²SCAN's", "program": "The DFT code and BoltzTraP2 26.3.1", "known_error": "In our only tests with gaps over 1 eV in r²SCAN, on three oxides and TiCoSb, whose gaps reach 2.2 eV, it fell short of all 14 measured coefficients, typically by a third. Our checks add no k-points between the lines that a note describes, so a value can occasionally be off by several times what they show, above all where many bands cross near an edge, as in a supercell."}, "notes": ["Each mass is that of one parabolic band with as many electrons and the same conductivity or Seebeck coefficient.", "While one sign of carrier conducts, the coefficient depends on how the relaxation time changes with energy, and not on its length. The second set of values has scattering in proportion to the density of states, which in doped crystals missed measurements by more, nearly always falling short, and sometimes had the wrong sign.", "Doping only moves the Fermi level in the static crystal's bands, which is crude at 10²¹ per cm³. Phonon drag and polarons are left out, and whether the crystal can be so doped or so heated isn't calculated.", "The remaining notes are on the crystal's structure and ground state.", "In a wide-gap oxide of Ti, V, Nb, Ta, Mo or W, the gap in r²SCAN is typically 0 to 15% below the measured edge of absorption, by our tests."], "caution": "Some of these results are doubtful; see the notes after them.", "structure": {"cell": {"a": 5.456, "c": 28.942}, "sites": [["Ba", "3a", 0, 0, 0], ["Ta", "6c", 0, 0, 0.1305], ["As", "6c", 0, 0, 0.398], ["O", "6c", 0, 0, 0.341], ["O", "9d", 0.5, 0, 0.5], ["O", "18h", 0.1648, 0.8352, 0.0845]], "relaxed_in": "r²SCAN", "starting_structure": "a calculated one, made by putting other elements into a structure from the Materials Project or the Crystallography Open Database and relaxing it with the learned potential PET-OMat"}, "values": {"net_doping_per_cm3": [1e+18, 1e+19, 1e+20, 1e+21], "seebeck_coefficient_microvolt_per_K": {"300 K": [-511, -313, -118, -45], "600 K": [-574, -376, -182, -94], "900 K": [-635, -437, -246, -133]}, "seebeck_coefficient_with_scattering_by_density_of_states_microvolt_per_K": {"300 K": [-502, -304, -107, 30], "600 K": [-551, -352, -152, 10], "900 K": [-585, -386, -188, -28]}, "seebeck_coefficient_by_axis_microvolt_per_K": {"a": {"300 K": [-511, -313, -118, -45], "600 K": [-574, -376, -182, -94], "900 K": [-635, -437, -246, -133]}, "c": {"300 K": [null, null, null, null], "600 K": [null, null, null, null], "900 K": [null, null, null, null]}}, "conductivity_over_relaxation_time_1e18_per_ohm_m_s": {"300 K": [0.037, 0.37, 3.5, 18], "600 K": [0.032, 0.32, 3.0, 19], "900 K": [0.028, 0.27, 2.6, 19]}, "conductivity_over_relaxation_time_by_axis_1e18_per_ohm_m_s": {"a": {"300 K": [0.056, 0.55, 5.2, 26], "600 K": [0.049, 0.48, 4.6, 28], "900 K": [0.041, 0.41, 3.9, 28]}, "c": {"300 K": [null, null, null, null], "600 K": [null, null, null, null], "900 K": [null, null, null, null]}}, "fermi_level_above_the_conduction_band_bottom_eV": {"300 K": [-0.1, -0.04, 0.04, 0.3], "600 K": [-0.24, -0.12, 0.01, 0.27], "900 K": [-0.41, -0.23, -0.04, 0.24]}, "conductivity_mass_in_electron_masses": {"300 K": [0.76, 0.76, 0.81, 1.6], "600 K": [0.87, 0.88, 0.93, 1.5], "900 K": [1.0, 1.0, 1.1, 1.5]}, "seebeck_mass_in_electron_masses": {"300 K": [1.1, 1.1, 0.96, 1.5], "600 K": [0.94, 0.93, 0.88, 1.7], "900 K": [1.0, 1.0, 1.0, 1.7]}, "highest_power_factor_over_relaxation_time_1e10_W_per_m_K2_s": {"300 K": 5.5, "600 K": 17, "900 K": 34}, "doping_at_that_power_factor_per_cm3": {"300 K": 5e+19, "600 K": 1e+21, "900 K": 1e+21}, "seebeck_coefficient_at_that_power_factor_microvolt_per_K": {"300 K": -172, "600 K": -94, "900 K": -133}, "with_a_coefficient_of_at_least_100_microvolt_per_K": {"highest_power_factor_over_relaxation_time_1e10_W_per_m_K2_s": {"600 K": 10}, "doping_at_that_power_factor_per_cm3": {"600 K": 1e+20}, "seebeck_coefficient_at_that_power_factor_microvolt_per_K": {"600 K": -172}}, "gap_of_these_bands_eV": 4.34}, "ground_state": {"method": "r²SCAN", "program": "dft", "energy_above_hull_meV_per_atom": 13, "magnetic_order": "none"}, "notes_on_the_results": {"notes": ["The bands are r²SCAN's, corrected by a fit to HSE06's own levels at 35 k-points. Near the edges the fit misses a point that is left out of it by about 5 meV, on average.", "The bands have a gap of 4.34 eV, against a gap of 3.24 eV in r²SCAN with spin–orbit coupling.", "Within 0.3 eV of their bottom, the conduction bands have minima at Γ (one valley).", "The sums count the calculated bands' states within 1.2 eV of the band edges, with BoltzTraP2's limit on the Fermi function's argument (fd._FD_XMAX) set to 60. For the second set, our script finds the mean squared velocity at each energy in bins of 0.005 meV, on up to eight randomly shifted k-meshes.", "BoltzTraP2 interpolated the bands from 246 k-points that symmetry leaves distinct, and misses further points near the edges by about 1 meV. The crystal's lattice planes lie up to 9.6 Å apart, so each k-point near a band edge was put on a line of 16 across the zone, at right angles to those planes. As a check, the sums were repeated with lines of half as many, and with a Fourier series that is smoother from one line to the next, each time with other random shifts. That changes the given tables of Seebeck coefficients and conductivities by 1% or less, with a coefficient's size taken as at least 86 μV/K and at most 500. The values along an axis are null wherever it conducts under 2% as well as the best, since the fit's errors of a few meV can exceed the bands' own dispersion along it.", "The values without an axis are for grains of all orientations side by side. It can conduct under 5% as well along c as it does at best, so the coefficient there is of little use.", "The highest power factor is sought among the dopings of 10¹⁷ to 10²¹ per cm³ that give the coefficient the carriers' own sign, and leave the Fermi level within 0.5 eV of the gap. At 600 and 900 K it is still rising at one of those limits. At 600 K its coefficient is under 100 μV/K in size, so the carriers' own conduction of heat would leave a poor thermoelectric.", "The remaining notes are on the crystal's structure and ground state.", "The crystal lies 13 meV per atom above another structure of this formula, one from our own calculations in space group R-3c."]}, "run_times": {"this_property": ["r²SCAN+SOC single point with band energies, 4 runs (16 atoms, 49 k-points): from 9 s (bands at 5 k-points) to 19 s (bands at 28 k-points) on 16 vCPUs (AMD EPYC), summing to 62 s.", "Gaussian-process model of a hybrid's correction to the bands, 3 runs: 1 to 2 s each on 4 vCPUs (AMD EPYC), summing to 5 s.", "HSE06+SOC single point with band energies, 3 runs (16 atoms, 25 k-points, light settings): from 1.9 min to 2.2 min (both of those: bands at 9 k-points) on 16 vCPUs (AMD EPYC), summing to 6.1 min.", "r²SCAN+SOC single point with band energies, 2 runs (16 atoms, 49 k-points): 32 s (bands at 93 k-points) and 36 s (bands at 94 k-points) on 16 vCPUs (Intel Xeon).", "BoltzTraP2, band interpolation and Boltzmann transport, 3 runs (16 atoms, 14 bands): from 23 s (126 irreducible k-points) to 33 s (246 irreducible k-points) on 4 vCPUs (AMD EPYC), summing to 80 s.", "BoltzTraP2, band interpolation and search for valleys (16 atoms, 14 bands, 65 irreducible k-points): 3 s on 4 vCPUs (AMD EPYC).", "Together these used 2.3 vCPU-hours."]}}